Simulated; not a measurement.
{"formula": "Hf2In5", "space_group": "P4/mbm", "property": "plasma frequency and Fermi velocity", "method": {"name": "r²SCAN", "program": "The DFT code and BoltzTraP2 26.3.1", "known_error": "In our tests on 28 metals, its plasma frequencies missed the measured ones by 13% in the median and were mostly too high, most of all in the magnets Fe and FeSn, at 1.7 and 2.6 times the measured."}, "notes": ["BoltzTraP2 interpolated the bands from 450 irreducible k-points. The sums over the Fermi surface are at 300 K, without spin–orbit coupling. The plasma frequency is Drude's, unscreened. All electrons are taken to have one mean free path λ, which isn't calculated. Correlations that make electrons heavier are left out."], "structure": {"cell": {"a": 10.319, "c": 3.056}, "sites": [["Hf", "4g", 0.18, 0.68, 0], ["In", "2c", 0, 0.5, 0.5], ["In", "8j", 0.0618, 0.2088, 0.5]], "relaxed_in": "r²SCAN", "starting_structure": "a calculated one from the Materials Project"}, "values": {"plasma_frequency_eV": 3.37, "rms_fermi_velocity_1e5_m_per_s": 4.79, "resistivity_times_mean_free_path_1e-16_ohm_m2": 22.0, "lowest_plasma_frequency_eV": 2.16, "highest_plasma_frequency_eV": 4.97, "resistivity_times_mean_free_path_along_best_axis_1e-16_ohm_m2": 10.4, "resistivity_times_mean_free_path_along_worst_axis_1e-16_ohm_m2": 49.7}, "ground_state": {"method": "r²SCAN", "program": "dft", "energy_above_hull_meV_per_atom": 0, "magnetic_order": "none"}, "notes_on_the_results": {"notes": ["The plasma frequency is 2.16 eV in the ab plane and 4.97 along c, with a root mean square of 3.37. On their own k-mesh, these sums have 0.44 states per eV and atom at the Fermi level.", "The resistivity times λ is 49.7 × 10⁻¹⁶ Ω m² in the ab plane and 10.4 along c, with a harmonic mean of 22.0."]}, "run_times": {"this_property": ["r²SCAN single point with band energies, 7 runs (14 atoms, 144 k-points): from 11 s (bands at 42 k-points) to 38 s (bands at 450 k-points) on 16 vCPUs (AMD EPYC), summing to 3.0 min.", "BoltzTraP2, band interpolation and Boltzmann transport, 4 runs (14 atoms, 8 bands): from 5 s (42 irreducible k-points) to 6 s (190 irreducible k-points) on 4 vCPUs (AMD EPYC), summing to 22 s.", "Together these used 49 vCPU-minutes."]}}